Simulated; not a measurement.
{"formula": "Ba0.108Sr0.892O", "space_group": "Fm-3m", "property": "random alloy", "of": {"alloy": "Ba1-xSrxO", "x": 0.892}, "method": {"name": "r²SCAN on a special quasirandom cell of 130 atoms, at 0 K and without the entropy of mixing; the gap is HSE06's without spin–orbit coupling, self-consistent on one k-point, plus what a dense mesh adds in the end members, and with degenerate band edges averaged", "program": "The DFT code, and icet 4.0 for the arrangement", "known_error": "In our tests on four oxides of alkali or alkaline-earth metals to which it gave over 4 eV, HSE06 was 1.0 to 1.7 eV narrower than the measured band gap."}, "notes": ["The distances are means over each shared site's 6 nearest atoms.", "The formation energy is relative to bcc Ba, fcc Sr (ferromagnetic in r²SCAN, unlike the real metal; the moments lower it by about 8 meV per atom) and O₂ molecules.", "Our list of phases has no other structure of this formula, so none was compared.", "In hindsight, the tests on four oxides probably overstate HSE06's error by about a fifth, since for Li₂O and CaO they set its indirect gap against a measured one that is probably direct. With its direct gaps for those two, HSE06 is about 0.8 to 1.35 eV too narrow."], "caution": "Some of these results are doubtful; see the notes after them.", "values": {"band_gap_eV": 4.53, "band_gap_with_spin_orbit_eV": null, "gap_type": null, "bowing_at_this_x_eV": null, "end_members_gaps_in_this_structure_eV": {"BaO": 3.32, "SrO": 4.79}, "mixing_energy_meV_per_atom": 11.4, "interaction_parameter_eV_per_shared_site": 0.237, "formation_energy_eV_per_atom": -2.941, "density_g_per_cm3": 5.14, "volume_Å3_per_atom": 17.61, "volume_above_vegards_law_percent": 0.1, "mean_nearest_neighbour_distances_Å": {"Ba–O": 2.68, "Sr–O": 2.59}}, "structure": {"cell": {"a": 5.204}, "sites": [[{"Ba": 0.108, "Sr": 0.892}, "4a", 0, 0, 0], ["O", "4b", 0.5, 0.5, 0.5]], "relaxed_in": "r²SCAN", "starting_structure": "one between the relaxed BaO and SrO, both begun in the structure of BaO, which is a measured one from the Crystallography Open Database"}, "ground_state": {"method": "r²SCAN", "program": "dft", "energy_above_hull_meV_per_atom": 11}, "notes_on_the_results": {"notes": ["The valence top has only 34% of its weight at Γ, unlike an end member's, so the gap counts as neither direct nor indirect. It may be narrower in a larger cell.", "The gap with spin–orbit coupling has no value, since the valence top's levels lie 0.08 eV apart in this cell, and the coupling moves them differently. Taken as it stands, the coupling's change of −0.02 eV would give 4.51 eV.", "The bowing has no value, since a band edge is unlike the end members'. Taken as they stand, the gaps would give 1.69 eV.", "That figure is of the gap from Γ to X, which is 3.81 eV in BaO and 4.79 in SrO.", "The structure is the supercell's average, in BaO's symmetry, and the atoms lie up to 0.15 Å from its sites. A learned potential took the relaxation's first steps, and DFT finished it."]}, "run_times": {"this_property": ["The learned potential PET-MAD, first guess at the structure, which DFT may not use, 2 runs (2 atoms): 9 to 14 s each on 4 vCPUs (AMD EPYC).", "r²SCAN single point, 6 runs (2 atoms): from 4 s (6×6×6 k-mesh, spin-polarised) to 7 s (520 k-points) on 4 vCPUs, summing to 29 s.", "r²SCAN relaxation, 2 runs (2 atoms, 4 steps): 4 s (7×7×7 k-mesh) and 5 s (6×6×6 k-mesh) on 4 vCPUs.", "r²SCAN relaxation (130 atoms, 2×2×2 k-mesh, 5 steps): 2.2 min on 16 vCPUs (AMD EPYC).", "r²SCAN single point with band energies, 8 runs (2 atoms): from 4 s (6×6×6 k-mesh, bands at 17 k-points) to 5 s (6×6×6 k-mesh, bands at 68 k-points) on 4 vCPUs, summing to 33 s.", "r²SCAN single point with band energies (130 atoms, 1 k-point, bands at 4 k-points): 44 s on 16 vCPUs (AMD EPYC).", "The learned potential PET-MAD, relaxations of the shaken end members, with the choice of their supercell (130 atoms): 64 s on 4 vCPUs (AMD EPYC).", "HSE06 single point with band energies, 4 runs (2 atoms, bands at 2 k-points): from 4 s (5×5×5 k-mesh) to 8 s (65 k-points) on 16 vCPUs (AMD EPYC), summing to 23 s.", "icet and the learned potential PET-MAD, search for a special quasirandom structure, and its relaxation to start DFT from (130 atoms): 51 s on 4 vCPUs (AMD EPYC).", "r²SCAN+SOC single point with band energies, 2 runs (2 atoms, 65 k-points, bands at 2 k-points): 5 to 6 s each on 4 vCPUs (AMD EPYC).", "HSE06 single point with unfolded bands (130 atoms, 1 k-point, bands at 2 k-points): 17 min on 32 vCPUs (AMD EPYC).", "Together these used 10 vCPU-hours.", "Its runs, timed or not, include those on its pure end members."]}}